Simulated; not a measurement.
{"formula": "SrNiSb", "space_group": "C2/m", "property": "plasma frequency and Fermi velocity", "method": {"name": "r²SCAN+rVV10", "program": "The DFT code and BoltzTraP2 26.3.1", "known_error": "In our tests on 28 metals, its plasma frequencies missed the measured ones by 13% in the median and were mostly too high, most of all in the magnets Fe and FeSn, at 1.7 and 2.6 times the measured."}, "notes": ["BoltzTraP2 interpolated the bands from 384 irreducible k-points. The sums over the Fermi surface are at 300 K, without spin–orbit coupling. The plasma frequency is Drude's, unscreened. All electrons are taken to have one mean free path λ, which isn't calculated. Correlations that make electrons heavier are left out."], "caution": "The crystal's structure or ground state is in some doubt; see the notes after the results.", "values": {"plasma_frequency_eV": 3.1, "rms_fermi_velocity_1e5_m_per_s": 3.76, "resistivity_times_mean_free_path_1e-16_ohm_m2": 22.6, "lowest_plasma_frequency_eV": 1.44, "highest_plasma_frequency_eV": 4.01, "resistivity_times_mean_free_path_along_best_axis_1e-16_ohm_m2": 16.7, "resistivity_times_mean_free_path_along_worst_axis_1e-16_ohm_m2": 55.7}, "structure": {"cell": {"a": 12.327, "b": 4.245, "c": 5.876, "beta": 102.18}, "sites": [["Sr", "4i", 0.1118, 0, 0.2986], ["Ni", "4i", 0.215, 0, 0.8895], ["Sb", "4i", 0.3826, 0, 0.2275]], "relaxed_in": "r²SCAN+rVV10", "starting_structure": "a calculated one from the Alexandria database"}, "ground_state": {"method": "r²SCAN+rVV10", "program": "dft", "energy_above_hull_meV_per_atom": 81, "magnetic_order": "none"}, "notes_on_the_results": {"notes": ["The plasma frequency is 4.01 eV at 20° from [101], 3.25 along b and 1.44 at 19° from [10−1], with a root mean square of 3.10. On their own k-mesh, these sums have 0.65 states per eV and atom at the Fermi level.", "The resistivity times λ is 16.7 × 10⁻¹⁶ Ω m² along b, 18.3 at 18° from [101] and 55.7 at 22° from [10−1], with a harmonic mean of 22.6.", "The remaining notes are on the crystal's structure and ground state.", "Another structure of this formula, one built by analogy with a form of SrPtSb, in space group P-6m2, lies 7 meV per atom below the crystal."]}, "run_times": {"this_property": ["r²SCAN+rVV10 single point with band energies, 3 runs (6 atoms, 360 k-points): from 8 s (bands at 384 k-points) to 14 s (bands at 320 k-points) on 16 vCPUs (AMD EPYC), summing to 32 s.", "BoltzTraP2, band interpolation and Boltzmann transport, 2 runs (6 atoms, 3 bands): 4 s (164 irreducible k-points) and 4 s (384 irreducible k-points) on 4 vCPUs (Intel Xeon).", "Together these used 9.1 vCPU-minutes."]}}